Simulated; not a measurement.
{"formula": "V2Mo13", "space_group": "P-1", "property": "orbital make-up of the electronic states", "method": {"name": "r²SCAN, with Löwdin's projections of the states", "program": "our DFT code", "known_error": "In our tests on 61 crystals, our DFT code and VASP agreed within 0.05 eV on a centre and 1 point on a share nine times in ten, but another choice of orbitals often changes a share by 10 to 60% of itself, and typically moves a centre by 0.1 eV, or by 0.3 for an early metal's d and 0.7 for a metal's p."}, "notes": ["Our DFT code projects the states on free atoms' orbitals, made orthogonal by Löwdin's method, and our own script averages over energy, so counts and shares are approximate.", "A shell's centre is the mean energy of the middle 80% of its filled states, over all its element's atoms, and its marks are the means around their 10% and 90% points. Its count includes its share of the bonds, so a formally empty shell has one too.", "Energies are from the Fermi level, and states are counted down to −17 eV. A shell may have gaps between its marks, so its centre is a mean and needn't be a level. Weight in a distant band can pull a mark far out, and the centre too.", "Densities of states are of both spins, and are converged to about 5%, except beside narrow peaks and in dips. Those at the Fermi level are averaged over about 0.1 eV, so beside a steep edge they take in its tail.", "The rest of the states lies in shells that aren't named, such as most elements' outer s, or in no orbital, as between the atoms. Most metals' empty p shells aren't projected on, so their neighbours' counts and shares take in part of that weight."], "structure": {"cell": {"a": 5.189, "b": 6.992, "c": 6.997, "alpha": 66.42, "beta": 82.24, "gamma": 82.14}, "sites": [["V", "2i", 0.1321, 0.4665, 0.802], ["Mo", "1a", 0, 0, 0], ["Mo", "2i", 0.0655, 0.7312, 0.4012], ["Mo", "2i", 0.1987, 0.2025, 0.1981], ["Mo", "2i", 0.2657, 0.9313, 0.6004], ["Mo", "2i", 0.332, 0.6645, 0.001], ["Mo", "2i", 0.3991, 0.4011, 0.3999], ["Mo", "2i", 0.4657, 0.1346, 0.8003]], "relaxed_in": "r²SCAN", "starting_structure": "a calculated one from the Open Quantum Materials Database"}, "values": {"filled_shells": {"V 3d": {"electrons_per_atom": 3.8, "centre_eV": -1.95, "lower_mark_eV": -3.9, "upper_mark_eV": -0.6}, "Mo 4d": {"electrons_per_atom": 5.2, "centre_eV": -2.83, "lower_mark_eV": -4.6, "upper_mark_eV": -1.1}}, "states_at_the_fermi_level_per_eV_per_atom": 0.47, "mean_states_per_eV_per_atom_in_ranges_from_the_fermi_level": {"−1.5 to 0 eV": 0.81, "−0.3 to 0 eV": 0.48, "0 to 0.3 eV": 0.53, "0 to 1.5 eV": 0.88}, "shares_at_the_fermi_level_percent": {"Mo 4d": 69, "V 3d": 16, "the rest": 15}, "states_at_the_fermi_level_per_eV_per_atom_of_its_element": {"V 3d": 0.57, "Mo 4d": 0.37}}, "ground_state": {"method": "r²SCAN", "program": "our DFT code", "energy_above_hull_meV_per_atom": 1, "magnetic_order": "none"}, "notes_on_the_results": {"notes": ["Within 1.5 eV of the Fermi level the density of states, per eV and atom and averaged over about 0.1 eV, is highest (1.68) at the lower end of that range. Within 1.5 eV of the Fermi level it is lowest (0.47) at the Fermi level."]}, "run_times": {"this_property": ["Our DFT code, r²SCAN single point with density of states (15 atoms, 252 k-points, 1,573-point k-mesh for the density of states): 2.2 min on 16 vCPUs (AMD EPYC)."]}}